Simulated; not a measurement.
{"formula": "BiNiSe", "space_group": "P2_13", "property": "electron–phonon coupling and superconductivity", "method": {"name": "Harmonic phonons and their coupling to the electrons by linear response in PBEsol, with spin–orbit coupling, and then the isotropic Eliashberg equations, with an assumed μ* of 0.13, the conventional value (arXiv:cond-mat/9604124), which we take at the phonons' root mean square energy", "program": "dft", "known_error": "In our tests on 11 heavy superconductors it gave 0.4 to 3.4 times the measured transition temperatures, and typically 0.8 times."}, "notes": ["The mesh of phonons stands for a supercell 12 Å wide. The electrons' smearing of 0.4 eV, with which the phonons were calculated, can hide a weak charge-density wave. For the sums over the Fermi surface, the phonons and their coupling were interpolated onto a much denser mesh.", "A transition temperature of zero means that none was found down to 0.1 K.", "It's in PBEsol since we don't run r²SCAN's linear response with spin–orbit coupling."], "caution": "Some of these results are doubtful; see the notes after them.", "structure": {"cell": {"a": 6.219}, "sites": [["Bi", "4a", 0.1149, 0.1149, 0.1149], ["Ni", "4a", 0.7676, 0.7676, 0.7676], ["Se", "4a", 0.3746, 0.3746, 0.3746]], "relaxed_in": "r²SCAN", "starting_structure": "a calculated one from the Materials Project"}, "values": {"electron_phonon_coupling_lambda": 0.32, "lambda_by_the_element_that_moves": {"Bi": 0.13, "Ni": 0.09, "Se": 0.1}, "three_lowest_branches_share_of_lambda_percent": 12, "most_strongly_coupled_share_of_the_zone_that_gives_half_of_lambda_percent": 46, "superconducting_temperature_K": 0.0, "superconducting_temperature_at_other_mu_star_K": {"0.10": 0.11, "0.16": 0}, "superconducting_temperature_anisotropic_K": 0.0, "sommerfeld_coefficient_with_phonon_enhancement_mJ_per_K2_per_mol_of_formula_units": 5.4, "states_of_both_spins_at_fermi_level_per_eV_per_atom": 0.58, "plasma_energy_eV": 2.8, "root_mean_square_fermi_speed_1e6_m_per_s": 0.32, "coupling_weighted_logarithmic_mean_phonon_energy_meV": 14, "coupling_weighted_root_mean_square_phonon_energy_meV": 16, "lambda_times_mean_square_phonon_energy_meV2": 85, "phonon_energy_below_which_half_of_lambda_lies_meV": 15, "highest_phonon_energy_meV": 26}, "ground_state": {"method": "r²SCAN", "program": "dft", "energy_above_hull_meV_per_atom": 15, "magnetic_order": "none"}, "notes_on_the_results": {"notes": ["The values aren't for the structure given, but for the one to which it relaxes again in PBEsol without spin–orbit coupling, where its volume is 3.4% smaller.", "The density of states is averaged over much less than 0.1 eV, and a mean over that range differs from it.", "With an eighth of the points on the mesh for the Fermi surface, λ comes out 1% lower. The full mesh's density of states is within 3% of the converged one. The phonons' own mesh wasn't refined."]}, "run_times": {"this_property": ["PBEsol single point, 2 runs (12 atoms): 8 s (54 k-points) and 32 s (432 k-points) on 4 vCPUs (Intel Xeon).", "PBEsol relaxation (12 atoms, 250 k-points, 6 steps): 29 s on 4 vCPUs (Intel Xeon).", "PBEsol+SOC DFPT electron–phonon coupling with its ground state, Boltzmann resistivity and Eliashberg equations (12 atoms, 6×6×6 k-mesh, 2×2×2 q-mesh, 14×14×14 fine k- and q-mesh): 37 min on 60 vCPUs (Intel Xeon).", "Together these used 37 vCPU-hours."]}}